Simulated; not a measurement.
{"material": "amorphous SiO₂/largely crystalline HfO₂ with an oxide layer of 50% Be and 50% Sn", "family": "dipole layers between amorphous silica and largely crystalline hafnia", "design": {"dopant": "Sn", "codopant": "Be", "share": 50}, "added_cations_1e14_per_cm2": {"Be": 3.63, "Sn": 3.63}, "method": "Learned potentials made this structure. NEP89 quenched the two films, and PET-MAD relaxed them, and then, with every mass set to 25 u, melted the middle of the stack at 5000 K, held it at 3200 K for 4.5 ps, cooled it to 1400 K in 9 ps and then to 100 K, and relaxed it. r²SCAN at 500 eV (PAW, Γ point, dipole correction) then relaxed it for up to 12 steps, towards 0.12 eV/Å. Atoms tagged 0 stayed where the potentials put them, and those tagged 2 moved as one body. The undoped stacks' and crystalline oxides' values were calculated beforehand in the DFT code, with the same PAW files. A threshold shift is the vacuum step of a blank, which is the same stack with a layer of HfO₂, less this stack's.", "check_against_measurements": "This method missed its check: for six elements, differences between mean shifts were 0.32 V off, where 0.25 was allowed and predicting no change gives 0.44. That supports a large change's direction, and not its size. The other quantities are unchecked. No measured shift was compared for Be. No measured shift was compared for Sn.", "limits": "There is no silicon channel, gate metal or fixed charge, and the layer was put at the interface by hand. The potentials have no explicit long-range electrostatics. PET-MAD's energies favour large dipoles more than r²SCAN's do, so it probably exaggerates differences between layers. The slab's free faces can set its gap. The melt's height is fixed by an assumed volume for each oxide, which the added thickness mostly repeats.", "note": "This is one small glass. Its step scatters from glass to glass by 0.6 to 1.2 V, depending on the layer, so only the mean of many is a prediction. A state's shares are as the DFT code divides it among the atoms, and another division would give other shares.", "zero_of_the_shifts": "The blank only adds HfO₂ to HfO₂, which should shift nothing, yet its vacuum step lies 0.26 ± 0.05 V from that of the stack with no layer, for an unknown cause. So the zero of these shifts is unsure by about that much, and those from the blank were mostly more negative than the measured ones.", "threshold_shift_of_all_cells_V": {"mean": -0.002, "standard_error": 0.074, "cells": 120, "mean_from_the_stack_with_no_layer": 0.257}, "r2SCAN": {"vacuum_step_hafnia_less_silica_eV": -1.551, "slab_gap_eV": 1.503, "highest_filled_state_shares": {"Si": 0.0, "O": 0.93, "Hf": 0.06, "Be": 0.0, "Sn": 0.0}, "lowest_empty_state_shares": {"Si": 0.0, "O": 0.51, "Hf": 0.05, "Be": 0.0, "Sn": 0.44}, "threshold_shift_V": 0.147, "largest_force_left_eV_per_angstrom": 0.18, "dopants": {"Be": {"effective_coordination_number": 3.33, "oxygen_bond_angstrom": 1.6, "share_of_its_oxygens_on_Si": 0.5, "share_of_its_oxygens_on_Hf": 0.58}, "Sn": {"effective_coordination_number": 4.58, "oxygen_bond_angstrom": 2.001, "share_of_its_oxygens_on_Si": 0.24, "share_of_its_oxygens_on_Hf": 0.65}}, "Si_O_Si_bridges": 42, "oxygens_on_one_Si": 12, "O_O_bonds": 0}, "structure_from_the_learned_potentials": {"cell_angstrom": [10.5, 10.5, 28.0], "elements": "Si O Si O O Si Si O Si O O O O Si O Si O O O O Si O Si O O Si Si Si O O O O Si O O Si O O O Si O O O Si O Si O O O O O O O Si Si O O O O O O O Si Si Si O Si O O Si O O O Hf O O O Hf Hf O Hf O O O O O O O O O O Hf O O O Hf O O O Hf O O O O O Hf O O O Hf O Hf O Hf Hf O Hf O O O O O Hf Hf O Hf Hf O O O Hf O Hf Hf O O Hf O O O Hf O Hf Hf O O Be O Sn O Sn O O O Sn O Sn Be Be Be O O O O", "tags": "00001100011011111111101000011110101011010100110101001100111000000000110012211121221212212221111111212211222122122122121112221111221221122122211111111111111111111111", "positions_angstrom": [[4.75, 7.036, 8.418], [2.42, 5.132, 5.672], [0.911, 1.338, 5.937], [9.968, 1.146, 5.168], [6.741, 0.686, 12.065], [7.475, 5.814, 9.123], [4.015, 5.354, 6.05], [6.361, 6.863, 8.628], [9.177, 10.267, 5.601], [10.331, 8.191, 9.637], [0.979, 0.409, 14.505], [8.077, 5.046, 7.77], [0.683, 5.996, 17.25], [4.725, 8.505, 10.907], [6.837, 4.755, 10.188], [8.663, 9.251, 16.079], [1.992, 0.985, 10.061], [8.329, 9.449, 10.71], [4.311, 0.636, 8.883], [5.223, 7.879, 12.247], [1.955, 4.717, 9.171], [4.184, 5.686, 7.658], [3.776, 3.821, 11.492], [8.884, 2.545, 7.883], [4.571, 6.675, 5.262], [6.017, 2.934, 6.025], [1.333, 4.062, 6.266], [7.004, 10.398, 10.72], [2.046, 9.898, 17.182], [7.104, 5.924, 12.757], [3.54, 9.607, 10.999], [9.097, 10.41, 7.241], [0.804, 3.796, 11.691], [2.568, 8.235, 5.281], [2.142, 9.088, 8.883], [8.727, 3.839, 6.909], [0.498, 10.128, 11.767], [7.001, 1.062, 9.526], [7.56, 3.459, 5.82], [9.123, 8.043, 10.706], [10.188, 4.301, 6.272], [7.08, 3.498, 12.509], [1.618, 2.688, 5.431], [0.97, 7.788, 8.634], [1.629, 6.313, 8.846], [0.568, 0.915, 10.828], [4.386, 8.223, 7.358], [10.187, 4.658, 12.498], [6.209, 0.022, 7.276], [9.889, 0.904, 9.696], [0.701, 8.116, 7.099], [10.209, 9.089, 5.08], [0.731, 4.291, 10.152], [3.034, 10.31, 9.603], [6.171, 10.5, 5.646], [0.667, 1.459, 7.536], [8.438, 6.703, 10.07], [4.632, 2.522, 11.879], [4.178, 7.336, 9.875], [5.818, 1.536, 5.185], [7.659, 10.104, 5.071], [1.819, 3.884, 7.787], [4.148, 8.184, 5.735], [5.887, 1.155, 8.386], [1.2, 8.951, 5.795], [4.926, 4.071, 5.632], [9.696, 1.158, 8.127], [5.078, 9.391, 5.145], [9.578, 7.797, 12.239], [6.403, 4.781, 11.76], [1.77, 10.483, 5.806], [5.759, 2.565, 7.595], [1.119, 7.59, 19.224], [4.316, 2.452, 22.505], [0.316, 9.456, 20.917], [9.22, 5.671, 15.181], [3.36, 1.291, 15.687], [0.431, 2.227, 15.329], [6.982, 7.702, 21.402], [9.442, 1.837, 16.672], [4.319, 5.951, 22.504], [3.173, 0.703, 22.927], [9.018, 2.708, 14.381], [5.615, 7.7, 22.874], [8.552, 6.247, 17.963], [0.318, 5.954, 20.916], [5.567, 9.454, 20.918], [9.483, 3.84, 18.986], [0.363, 4.202, 22.871], [8.092, 2.452, 21.113], [8.095, 5.952, 21.111], [0.867, 5.995, 15.324], [3.682, 7.884, 19.097], [1.586, 0.81, 19.281], [8.991, 9.921, 14.6], [2.649, 6.305, 18.322], [2.805, 6.51, 16.192], [4.491, 0.451, 18.605], [8.423, 4.202, 22.924], [10.198, 5.622, 18.933], [5.564, 2.453, 20.918], [3.174, 7.703, 22.926], [1.714, 4.709, 19.229], [9.608, 0.326, 18.946], [0.313, 2.451, 20.914], [9.568, 2.451, 22.501], [3.172, 4.203, 22.929], [9.921, 8.991, 17.026], [5.614, 4.201, 22.874], [9.571, 9.451, 22.505], [6.895, 0.711, 19.347], [9.567, 5.951, 22.502], [0.366, 0.703, 22.874], [6.559, 5.878, 18.523], [1.731, 4.202, 21.401], [2.844, 9.453, 21.114], [2.871, 1.229, 17.711], [5.567, 5.952, 20.917], [0.897, 7.848, 14.441], [6.707, 7.736, 19.329], [6.722, 4.059, 19.294], [8.425, 0.704, 22.929], [4.318, 9.452, 22.503], [6.981, 0.702, 21.403], [6.713, 5.621, 16.496], [10.322, 2.091, 18.679], [5.193, 9.038, 18.794], [4.174, 2.821, 17.658], [2.842, 2.453, 21.116], [2.845, 5.951, 21.114], [5.859, 2.218, 18.766], [5.614, 0.704, 22.876], [1.731, 0.702, 21.399], [0.543, 9.499, 18.599], [4.574, 5.637, 17.954], [8.093, 9.453, 21.12], [1.733, 7.702, 21.4], [6.54, 2.458, 16.826], [8.424, 7.699, 22.928], [0.365, 7.704, 22.872], [6.98, 4.202, 21.4], [1.043, 4.063, 14.894], [4.82, 2.683, 15.661], [8.623, 4.546, 13.604], [4.815, 5.037, 11.893], [5.658, 7.359, 14.639], [6.357, 8.144, 15.78], [5.928, 9.303, 10.181], [10.424, 9.233, 13.392], [1.245, 2.397, 17.206], [7.769, 1.507, 15.526], [5.392, 8.215, 16.958], [7.889, 7.846, 15.869], [7.43, 10.262, 16.46], [2.686, 9.732, 15.102], [4.461, 4.439, 14.982], [4.778, 6.129, 15.939], [8.193, 6.311, 16.339], [6.071, 2.007, 12.578], [6.023, 7.069, 13.177], [0.38, 2.235, 11.77], [6.132, 1.842, 14.339], [3.31, 4.224, 9.937], [2.322, 3.966, 12.269]]}, "structure_after_r2SCAN": {"cell_angstrom": [10.5, 10.5, 28.0], "elements": "Si O Si O O Si Si O Si O O O O Si O Si O O O O Si O Si O O Si Si Si O O O O Si O O Si O O O Si O O O Si O Si O O O O O O O Si Si O O O O O O O Si Si Si O Si O O Si O O O Hf O O O Hf Hf O Hf O O O O O O O O O O Hf O O O Hf O O O Hf O O O O O Hf O O O Hf O Hf O Hf Hf O Hf O O O O O Hf Hf O Hf Hf O O O Hf O Hf Hf O O Hf O O O Hf O Hf Hf O O Be O Sn O Sn O O O Sn O Sn Be Be Be O O O O", "tags": "00001100011011111111101000011110101011010100110101001100111000000000110012211121221212212221111111212211222122122122121112221111221221122122211111111111111111111111", "positions_angstrom": [[4.75, 7.036, 8.418], [2.42, 5.132, 5.672], [0.911, 1.338, 5.937], [9.968, 1.146, 5.168], [6.617, 0.536, 12.014], [7.4, 5.738, 9.083], [4.015, 5.354, 6.05], [6.361, 6.863, 8.628], [9.177, 10.267, 5.601], [10.231, 8.148, 9.544], [0.58, 0.066, 14.504], [8.077, 5.046, 7.77], [0.295, 5.487, 17.053], [4.737, 8.46, 10.879], [6.67, 4.67, 10.092], [8.197, 8.826, 15.829], [1.983, 0.958, 10.106], [8.297, 9.316, 10.808], [4.306, 0.633, 8.902], [5.28, 7.857, 12.221], [1.858, 4.698, 9.179], [4.184, 5.686, 7.658], [3.62, 3.734, 11.484], [8.884, 2.545, 7.883], [4.571, 6.675, 5.262], [6.017, 2.934, 6.025], [1.333, 4.062, 6.266], [6.973, 10.293, 10.668], [1.576, 9.194, 17.182], [6.961, 5.71, 12.691], [3.578, 9.587, 11.001], [9.097, 10.41, 7.241], [0.688, 3.718, 11.691], [2.568, 8.235, 5.281], [2.113, 9.068, 8.942], [8.727, 3.839, 6.909], [0.496, 10.05, 11.75], [7.012, 0.997, 9.522], [7.56, 3.459, 5.82], [9.065, 7.891, 10.615], [10.188, 4.301, 6.272], [6.887, 3.282, 12.352], [1.618, 2.688, 5.431], [0.97, 7.788, 8.634], [1.573, 6.297, 8.892], [0.538, 0.851, 10.81], [4.386, 8.223, 7.358], [10.086, 4.53, 12.591], [6.209, 0.022, 7.276], [9.862, 0.845, 9.694], [0.701, 8.116, 7.099], [10.209, 9.089, 5.08], [0.622, 4.239, 10.162], [3.039, 10.3, 9.616], [6.171, 10.5, 5.646], [0.667, 1.459, 7.536], [8.393, 6.534, 10.071], [4.439, 2.397, 11.789], [4.158, 7.284, 9.882], [5.818, 1.536, 5.185], [7.659, 10.104, 5.071], [1.819, 3.884, 7.787], [4.148, 8.184, 5.735], [5.887, 1.155, 8.386], [1.2, 8.951, 5.795], [4.926, 4.071, 5.632], [9.696, 1.158, 8.127], [5.078, 9.391, 5.145], [9.606, 7.527, 12.109], [6.248, 4.612, 11.65], [1.77, 10.483, 5.806], [5.759, 2.565, 7.595], [0.588, 6.995, 19.064], [3.782, 1.841, 22.357], [-0.218, 8.845, 20.769], [8.912, 5.408, 15.069], [3.107, 0.256, 15.638], [-0.066, 1.878, 15.275], [6.448, 7.091, 21.254], [8.93, 1.501, 16.58], [3.785, 5.34, 22.356], [2.639, 0.092, 22.779], [8.632, 2.422, 14.293], [5.081, 7.09, 22.726], [8.122, 5.761, 17.805], [-0.216, 5.343, 20.768], [5.032, 8.844, 20.77], [9.008, 3.317, 18.835], [-0.171, 3.591, 22.723], [7.558, 1.841, 20.965], [7.56, 5.342, 20.963], [0.539, 5.546, 15.167], [3.194, 7.313, 18.936], [1.011, 0.17, 19.134], [8.618, 9.444, 14.354], [2.213, 5.76, 18.164], [2.411, 6.101, 15.98], [3.891, -0.089, 18.711], [7.888, 3.592, 22.776], [9.772, 5.078, 18.764], [5.03, 1.843, 20.77], [2.64, 7.092, 22.778], [1.235, 4.148, 19.034], [9.031, -0.206, 18.783], [-0.221, 1.84, 20.766], [9.034, 1.84, 22.353], [2.638, 3.592, 22.781], [9.475, 8.534, 16.765], [5.08, 3.59, 22.726], [9.036, 8.841, 22.357], [6.337, 0.106, 19.148], [9.033, 5.34, 22.354], [-0.168, 0.093, 22.726], [6.14, 5.282, 18.364], [1.197, 3.592, 21.253], [2.31, 8.842, 20.966], [2.384, 0.593, 17.687], [5.032, 5.341, 20.769], [0.928, 7.816, 14.261], [6.163, 7.134, 19.15], [6.206, 3.456, 19.13], [7.89, 0.094, 22.781], [3.784, 8.842, 22.355], [6.447, 0.092, 21.255], [6.301, 5.147, 16.306], [9.805, 1.547, 18.585], [4.702, 8.497, 18.673], [3.616, 2.162, 17.439], [2.307, 1.842, 20.968], [2.311, 5.341, 20.966], [5.308, 1.631, 18.662], [5.08, 0.093, 22.728], [1.197, 0.091, 21.251], [-0.097, 8.91, 18.538], [4.141, 5.093, 17.739], [7.559, 8.842, 20.972], [1.199, 7.092, 21.252], [5.973, 1.967, 16.686], [7.89, 7.089, 22.78], [-0.169, 7.093, 22.724], [6.446, 3.592, 21.252], [0.736, 3.634, 14.92], [4.313, 2.028, 15.485], [8.373, 4.277, 13.478], [4.685, 4.927, 11.929], [5.109, 6.83, 14.482], [5.801, 7.679, 15.613], [5.926, 9.207, 10.076], [10.121, 9.081, 13.164], [0.79, 1.755, 17.086], [7.317, 1.203, 15.405], [4.847, 7.943, 16.751], [7.353, 7.444, 15.7], [7.038, 9.908, 16.184], [1.875, 9.218, 15.262], [3.933, 3.796, 14.89], [4.35, 5.508, 15.74], [7.759, 5.93, 16.207], [5.842, 1.824, 12.443], [5.731, 6.744, 13.069], [0.288, 2.148, 11.787], [5.768, 1.563, 14.166], [3.195, 4.199, 9.961], [2.19, 3.917, 12.295]]}, "run_times": ["melt and quench of 2 cells with the learned potential PET-MAD, 64 runs (164 atoms): 2,167 to 7,486 s each on 4 vCPUs (AMD EPYC, Intel Xeon).", "r²SCAN relaxation, 128 runs (164 atoms): 135 to 988 s each on 16 vCPUs (AMD EPYC, Intel Xeon).", "HSE06 single point, 4 runs (164 atoms): 730 to 1,393 s each on 16 vCPUs (AMD EPYC, Intel Xeon)."]}